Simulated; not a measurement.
{"formula": "Sc3CoBi", "space_group": "P2_1/m", "property": "altermagnetism and spin splitting", "method": {"name": "r²SCAN", "program": "dft", "known_error": "Its classing of a given order agreed with a second analysis for all 137 antiferromagnets in our tests, so it is as sure as the calculated order and structure."}, "notes": ["The values leave out spin–orbit coupling.", "The remaining notes are on the crystal's structure and ground state.", "r²SCAN puts the magnetic metals Cr, Fe and Co too low in energy beside many of their compounds, so one that has been made can seem unstable, most of all where that element is among its competing phases."], "caution": "The crystal's structure or ground state is in some doubt; see the notes after the results.", "values": {"is_altermagnet": false, "largest_spin_moment_within_a_sphere_μB": 0.31}, "structure": {"cell": {"a": 7.478, "b": 4.121, "c": 7.799, "beta": 115.08}, "sites": [["Sc", "2e", 0.0325, 0.25, 0.2442], ["Sc", "2e", 0.3268, 0.25, 0.9119], ["Sc", "2e", 0.6868, 0.25, 0.406], ["Co", "2e", 0.0677, 0.25, 0.5899], ["Bi", "2e", 0.6778, 0.25, 0.8011]], "relaxed_in": "r²SCAN", "starting_structure": "a calculated one from the Alexandria database"}, "ground_state": {"method": "r²SCAN", "program": "dft", "energy_above_hull_meV_per_atom": 78, "magnetic_order": "antiferromagnetic"}, "notes_on_the_results": {"notes": ["In the calculated order, spins are parallel out to 7.19 Å, and opposed in all of the Co–Co pairs at 7.20 Å and in all at 7.47 Å. The real crystal's pattern can be another.", "It isn't an altermagnet, since a translation takes one spin's atoms to the other's, which makes the two spins' bands the same at every k-point. None of the orders that were searched is one.", "The remaining notes are on the crystal's structure and ground state.", "DFT often gives a metal weak moments that the real one lacks, so this one's may not be real."]}}